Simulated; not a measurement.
{"formula": "InAlAs2", "space_group": "R3m", "property": "point defect", "of": {"defect": "Fe on In's site"}, "method": {"name": "r²SCAN+rVV10 supercell at one k-point, searched from several starting structures in PBEsol, corrected for its size, and set against HSE06's band edges", "program": "VASP 6.6.1, with our DFT code for the band edges and the permittivity, and pydefect 0.10.1 for the correction", "known_error": "Twenty-nine levels of Ti to Cu, nearly all in tetrahedral semiconductors, were 0.2 eV from measured ones on average, but both in gaps of over 3.5 eV were 0.8 too high; formation energies were 0.5 eV off for Schottky and Frenkel pairs, nearly all in halides, and a like calculation of neutral oxygen vacancies was 0.8 eV off."}, "notes": ["Charges from +3 to −3 were calculated, in a supercell of 48 atoms whose images lie 11.0 Å apart. There, at one mean-value k-point, away from Γ, VASP relaxed 32 defect structures with PBEsol, and then, with r²SCAN+rVV10, the best at each charge that the defect held. A relaxation stops, often at its first step in the second functional, once it is predicted to gain under 4 meV more in the first or 8 meV in the second, and that gain is counted. One that runs out of steps may have up to 50 meV left. The size correction (after Kumagai and Oba) uses a static permittivity of 12.2.", "Where Fe has a partly filled d or f shell, its levels are less sure, since r²SCAN misplaces such a shell."], "caution": "Some of these results are doubtful; see the notes after them.", "values": {"host_band_gap_eV": 1.38, "stable_charges": [0, -1], "transition_levels": [{"charges": "0/-1", "above_valence_band_eV": 0.82, "below_conduction_band_eV": 0.56}], "formation_energy_with_fermi_level_at_valence_band_top_eV": {"+2": 1.64, "+1": 1.04, "0": 0.91, "-1": 1.73, "-2": 3.55}, "formation_energy_with_fermi_level_in_mid_gap_eV": 0.91, "growth_for_these_energies": {"favours_the_defect": "most", "chemical_potentials_from_elements_at_0_K_eV": {"Fe": -0.02, "In": -0.47}, "in_equilibrium_with": ["the phases into which the crystal would decompose, in its place", "solid AlAs from the Materials Project", "solid Fe₁₄As from our own calculations", "solid FeAs₂ from the Materials Project"]}, "unpaired_electrons": {"0": 5, "-1": 4}, "capture_of_a_carrier": {"charge_before": -1, "captures": "hole", "zero_phonon_line_eV": 0.82, "relaxation_energy_eV": 0.07, "mean_phonon_energy_meV": null, "huang_rhys_factor": null, "classical_barrier_to_nonradiative_capture_eV": null, "emission_peak_if_radiative_eV": 0.75, "emission_width_at_300_K_eV": 0.14}}, "structure": {"cell": {"a": 4.149, "c": 20.368}, "sites": [["In", "3a", 0, 0, 0], ["Al", "3a", 0, 0, 0.4989], ["As", "3a", 0, 0, 0.1293], ["As", "3a", 0, 0, 0.6186]], "relaxed_in": "r²SCAN+rVV10", "starting_structure": "a guess, made by putting other elements into another crystal's structure, and relaxing or resizing it with learned potentials"}, "ground_state": {"method": "r²SCAN+rVV10", "program": "our DFT code", "energy_above_hull_meV_per_atom": 25, "magnetic_order": "none"}, "notes_on_the_results": {"notes": ["Aligned by the mean electrostatic potential, HSE06's valence-band top lies 0.18 eV below r²SCAN+rVV10's, and its conduction-band bottom 0.11 eV above r²SCAN+rVV10's, whose gap is 1.09 eV with the supercell's settings. Unless it is said below, a deep level stays put while those edges move, so its depth changes by that edge's shift.", "No positive state was found to be stable in the gap (though the crossing (+1/0) lies only 0.13 eV inside the valence band).", "At a charge of −1, with four unpaired electrons and 93% of the atoms' spin on one Fe, it has 4 As at 2.40 to 2.44 Å, where In had 4 As at 2.59 to 2.63 Å. At a charge of 0, with five unpaired electrons and 84% of the atoms' spin on one Fe, it has 4 As at 2.40 to 2.45 Å, where In had 4 As at 2.59 to 2.63 Å.", "These energies put the crystal 24 meV per atom above its competing phases of other formulas, which is within the functional's error, so it is taken as level with them, which narrows the chemical potentials' range or fixes them.", "At a charge of −1 the defect can capture a hole from the valence-band top, which frees 0.82 eV. The atoms then move, by 1.2 amu^½ Å in mass-weighted distance, and give 0.07 eV to phonons, so the emission peaks at 0.75 eV. Of that relaxation, 0.03 eV is the correction for the cell's size, mostly for the ions' polarisation beyond it. The motion and its forces are only those within the cell. They relax too little within the cell for the phonons' energy to be told from noise, but by a classical estimate the band is 0.14 eV wide at half its height at 300 K. As it came, that energy is 30 meV, for a Huang–Rhys factor of 2.4, which is only for information. The two states' parabolas cross 2.0 eV up, which is the classical barrier to capture without light. Any error in HSE06's gap passes into these energies. This isn't the light of a transition within Fe's own d or f shells, which wasn't calculated. With so little relaxation the barrier can't be told from noise either. In our tests in GaN, this method's emission peaks were 0.15 to 0.9 eV too low.", "At a charge of +2 and +1, where it isn't stable, the last carriers may be the band's own, which only so small a cell holds near the defect. Only the nearest neighbours are listed, so longer bonds may be left out.", "The remaining notes are on the crystal's structure and ground state.", "The crystal lies 25 meV per atom above another structure of this formula, one from Alexandria in space group I-42d.", "At its size, the gap in r²SCAN+rVV10 is typically 20 to 40% too narrow, by our tests, and can be under half the real one."]}, "run_times": {"this_property": ["Our DFT code, r²SCAN single point, 2 runs (4 atoms): 5 s (108 k-points) and 5 s (392 k-points) on 4 vCPUs (AMD EPYC).", "Our DFT code, r²SCAN single point with band energies, 3 runs (4 atoms): from 5 s (108 k-points, bands at 68 k-points) to 6 s (196 k-points, bands at 4 k-points) on 4 vCPUs (AMD EPYC), summing to 17 s.", "Our DFT code, HSE06 single point with band energies (4 atoms, 196 k-points, bands at 1 k-point): 26 s on 16 vCPUs (AMD EPYC).", "Our DFT code, r²SCAN DFPT Γ-point phonons, permittivity and Born charges with their ground state (4 atoms, 256 k-points, 1,372-point k-mesh for the density and further k-points of its own for the field's response): 38 s on 16 vCPUs (AMD EPYC).", "pydefect, finite-size charge corrections, 35 runs: 2 s each on 4 vCPUs (Intel Xeon), summing to 70 s.", "Its runs, timed or not, include those on the perfect crystal, and any on an element, but not those behind its hull of competing phases."]}}